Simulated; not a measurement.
{"formula": "Na4ScPu3S8", "space_group": "R-3m", "property": "effective masses", "method": {"name": "r²SCAN without spin–orbit coupling or phonons, as the bare bands' conductivity masses, averaged over each edge's carriers at 300 K", "program": "The DFT code and BoltzTraP2 26.3.1"}, "notes": ["A carrier's mass is the harmonic mean over directions.", "The distance to the next band is the least at one k-point, among the states within 0.1 eV of the edge.", "A density-of-states mass is that of one band with both spins which would hold as many carriers.", "Spin–orbit coupling splits a degenerate valence top, and can make the holes' density-of-states mass lighter.", "The moments are held in their order, which a real crystal may have lost at 300 K. Another order, even of nearly the same energy, can halve or double a heavy mass.", "Values are capped at 50 mₑ. A heavier mass is only rough, and the interpolation's noise can make it far too light.", "The calculated cell is nearly 4 copies of a smaller one. That folds the bands, so the next band can be the same one, brought from another wavevector.", "In reality an actinide's 5f bands are much changed by spin–orbit coupling and by correlation, which are left out, so the figures for any edge that is made of them are only a rough guide.", "The remaining notes are on the crystal's structure and ground state.", "A partly filled 5f shell has several states in r²SCAN, and a calculation can end in one that is up to 0.1 eV per atom above the lowest, with another gap and another ranking of the magnetic orders.", "r²SCAN puts the filled 5f levels of plutonium too high and the empty ones too low, so the real gap may be much wider than r²SCAN's.", "With spin–orbit coupling a gap in r²SCAN is usually too narrow, so it needn't be nearer the real one than the gap without.", "r²SCAN can choose the wrong magnetic order, or give one to a crystal that really has none."], "caution": "Some of these results are doubtful; see the notes after them.", "values": {"electron_mass_mₑ": 7.4, "electron_masses_by_direction_mₑ": {"in the ab plane": 5.2, "along c": "over 50"}, "electron_density_of_states_mass_mₑ": 16, "effective_density_of_conduction_states_at_300_K_per_cm3": 1.6e+21, "distance_to_the_next_conduction_band_of_its_spin_eV": 0.0, "distance_to_the_conduction_bottom_of_the_other_spin_eV": 0.55, "hole_mass_mₑ": "over 50", "hole_masses_by_direction_mₑ": {"in the ab plane": 36, "along c": "over 50"}, "hole_density_of_states_mass_mₑ": 17, "effective_density_of_valence_states_at_300_K_per_cm3": 1.8e+21, "distance_to_the_next_valence_band_of_its_spin_eV": 0.0, "distance_to_the_valence_top_of_the_other_spin_eV": 1.81}, "structure": {"cell": {"a": 8.014, "c": 19.763}, "sites": [["Na", "3a", 0, 0, 0], ["Na", "9e", 0.5, 0, 0], ["Sc", "3b", 0, 0, 0.5], ["Pu", "9d", 0.5, 0, 0.5], ["S", "6c", 0, 0, 0.245], ["S", "18h", 0.1587, 0.8413, 0.5748]], "relaxed_in": "r²SCAN", "starting_structure": "a calculated one from the Alexandria database"}, "ground_state": {"method": "r²SCAN", "program": "dft", "energy_above_hull_meV_per_atom": 9, "magnetic_order": "ferromagnetic", "kind_of_order_is_decided_in_this_method": false}, "notes_on_the_results": {"notes": ["Electrons: 5.20 mₑ in the ab plane and 50 along c, with a harmonic mean of 7.42. Their density-of-states mass, that of one band with both spins which would hold as many carriers as all their valleys do, is 15.9 mₑ. At the edge's own wavevector, the next band of its spin lies 0.06 eV higher. Among the states within 0.1 eV of the edge, that vertical distance falls to zero. The other spin's edge lies about 0.55 eV higher.", "Holes: 36.4 mₑ in the ab plane and 390 along c, with a harmonic mean of 52. Their density-of-states mass, that of one band with both spins which would hold as many carriers as all their valleys do, is 17.1 mₑ. Two bands of one spin meet at the edge, to within 5 meV. The other spin's edge lies about 1.81 eV lower.", "The gap of these bands, 0.70 eV, is well under HSE06's, 2.12, so their edges may be other states than the real ones, or have other shapes.", "The remaining notes are on the crystal's structure and ground state.", "The ground state's moments on plutonium are the spins alone, without the orbital moments that spin–orbit coupling brings. The real moments on plutonium, and their order, may be quite different, or they may vanish.", "The magnetic order is undecided, since the lowest states are too close to rank with confidence."], "on_the_method": {"known_error": "We have no test on magnets or on bands as narrow as its electrons' and holes', whose masses depend strongly on the functional, and whose real carriers often hop as small polarons."}}, "run_times": {"this_property": ["r²SCAN single point with band energies, 7 runs (16 atoms, 128 k-points, spin-polarised): from 26 s (bands at 19 k-points) to 95 s (bands at 320 k-points) on 16 vCPUs, summing to 5.9 min.", "BoltzTraP2, band interpolation and Boltzmann transport (16 atoms, 14 bands, 417 irreducible k-points): 11 s on 4 vCPUs (Intel Xeon).", "Together these used 95 vCPU-minutes."]}}